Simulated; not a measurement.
{"formula": "V3P2", "space_group": "Pnma", "property": "magnetocrystalline anisotropy and orbital moments", "method": {"name": "r²SCAN with spin–orbit coupling, in the projected form, by second variation, summed by tetrahedra, without the spins' canting", "program": "dft", "known_error": "On 20 ferromagnetic metals in our tests, given their measured structures and orders, it had the measured easy direction for 16 and the anisotropy constant within a factor of two for 10, but another order can reverse its sign. r²SCAN has no unique form for spins that can tilt. On 60 random magnets with small cells, in the DFT code but with smearing, older PAW data and coarser k-meshes, the spin–orbit part in its multicollinear form, which we trust less, differed from the projected form's by a median of 21%, and had the other sign for 6."}, "notes": ["In the calculated order, spins are opposed in all of the V2–V3 pairs at 2.60 Å and in all of the V1–V1 pairs at 2.81 Å. An element's sites are numbered as they come in the structure. The real crystal's pattern can be another.", "The anisotropy is for 0 K, and includes the dipolar energy. We haven't tested the orbital moments against measurements."], "caution": "The crystal's structure or ground state is in some doubt; see the notes after the results.", "values": {"anisotropy_constant_MJ_per_m3": 0.053, "anisotropy_energy_meV_per_magnetic_atom": 0.0071, "easy_axis": "a", "hard_axis": "b", "direction_is_clear_of_the_k_point_error": true, "orbital_moments_μB": {"spins along a": {"V1": -0.001, "V2": -0.003}, "spins along c": {"V1": -0.003, "V2": -0.007}}}, "structure": {"cell": {"a": 9.188, "b": 3.224, "c": 8.754}, "sites": [["V", "4c", 0.0486, 0.25, 0.1212], ["V", "4c", 0.2092, 0.25, 0.7886], ["V", "4c", 0.3778, 0.25, 0.0741], ["P", "4c", 0.301, 0.25, 0.4936], ["P", "4c", 0.4622, 0.25, 0.8227]], "relaxed_in": "r²SCAN", "starting_structure": "a calculated one from the Alexandria database"}, "ground_state": {"method": "r²SCAN", "program": "dft", "energy_above_hull_meV_per_atom": 39, "magnetic_order": "antiferromagnetic", "kind_of_order_is_decided_in_this_method": false}, "notes_on_the_results": {"notes": ["Spin–orbit coupling is added to the collinear state by second variation. In r²SCAN the spin moments within atomic spheres are V1 ±0.54, V2 ±0.47, V3 ±0.44 μB.", "The easiest direction is a. Spins along c cost 0.0071 meV per magnetic atom more, and along b, the hardest, 0.0112. The barrier between the first two is K = 0.053 MJ/m³, to within about 0.020 from the k-points and how they are summed.", "In meV per magnetic atom, the energy along c less that along a is made of +0.0035 from spin–orbit coupling in second variation with smearing, +0.0035 from removing the smearing and +0.0001 from the dipolar fields between the atoms (without a sample's shape). Half the change in each element's spin–orbit energy is V +0.0035, P +0.0000. That splits what two elements cause together equally between them, and would add up to the first part if second order were exact. The shares leave out what removing the smearing adds, so they are at best a rough guide to which element causes the anisotropy.", "Orbital moments are means over a site's atoms, projected on orthogonalised (Löwdin) atomic orbitals, in second variation, and positive where parallel to the atom's spin.", "The dipolar part is summed over the spin density of the run without spin–orbit coupling. It leaves out each atom's field on itself, taking an atom to be all the points that lie nearest to it. With touching spheres as the atoms, it would be +0.0002 meV per magnetic atom, in place of +0.0001.", "In its projected form, r²SCAN sees the spin density only along the direction that is being tested, so a tilt of the spins away from that direction has no exchange field. Symmetry lets the spins cant when they lie along some of these directions. The projected form leaves out the energy of that canting, which can exceed the whole anisotropy, and reverse its sign.", "The finest k-mesh has 1,296 points. The directions' energies are summed on it by tetrahedra, which have no smearing but converge more slowly with the k-mesh. The density, the spin and orbital moments and the elements' shares have a Gaussian smearing of 0.1 eV. The PAW data and the cutoff, of 429 eV, are the defaults of the DFT code.", "The remaining notes are on the crystal's structure and ground state.", "The crystal lies 39 meV per atom above another structure of this formula, one built by analogy with a form of V₃As₂, in space group P4/m.", "The magnetic order is undecided, since the lowest states are too close to rank with confidence. DFT often gives a metal weak moments that the real one lacks, so this one's may not be real."]}, "run_times": {"this_property": ["r²SCAN single point (20 atoms, 162 k-points, spin-polarised): 68 s on 8 vCPUs (Intel Xeon).", "NumPy and SciPy, dipolar sum over the spin density: 12 s on 8 vCPUs (Intel Xeon).", "r²SCAN single point with force-theorem magnetic anisotropy, continued from the converged state (20 atoms, 162 k-points, 1,296-point k-mesh for the non-self-consistent bands, spin-polarised): 8.7 min on 8 vCPUs (Intel Xeon).", "Together these used 80 vCPU-minutes."]}}